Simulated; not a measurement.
{"formula": "CaLa2Cu2O6", "space_group": "I4/mmm", "property": "surface energy and band edges", "of": {"face": "(1 0 1)", "termination": "CuO, with O at 0.46 Å beneath it as cut"}, "method": {"name": "r²SCAN on a slab, with HSE06 for the band edges that are marked so", "program": "dft", "known_error": "Magnets with a gap are untested, and on ten faces of other crystals ionisation energies were on average 0.8 eV too low in r²SCAN and 0.4 eV off in HSE06, and up to 1.7 and 1.1 too low."}, "notes": ["The slab was started in the crystal's magnetic order, and no other was tried at the face.", "The band edges are the crystal's own, and leave out the face's states in the gap.", "The moments are sizes, for each element's outermost atoms, however deep those lie. Each is within a sphere whose radius is about 0.4 of its atom's shortest bond, so a change in that bond at the face changes the value by that alone.", "The cut breaks 16.0 La–O (2.62 to 2.76 Å), 5.3 Ca–O (2.48 Å) and 5.3 Cu–O (1.91 Å) bonds per nm², for the two new faces together.", "The slab's atoms weren't shaken in DFT, so any distortion that orders the orbitals at the face may have been missed. In our tests with a U on six faces whose ions have a choice of orbitals, shaking lowered two surface energies, by 12 and 23%.", "The slab is bare and stoichiometric. A learned potential (PET-OMat) chose its cut and starting positions, from which r²SCAN relaxed it, with its middle held. A reconstruction may have been missed.", "The remaining notes are on the crystal's structure and ground state.", "r²SCAN can choose the wrong magnetic order, or give one to a crystal that really has none."], "caution": "Some of these results are doubtful; see the notes after them.", "values": {"surface_energy_J_per_m2": 1.08, "ionisation_energy_eV": 4.22, "electron_affinity_eV": 3.57, "ionisation_energy_hse06_eV": 4.99, "electron_affinity_hse06_eV": 2.06, "gap_at_face_eV": 0.39, "empty_surface_states_below_conduction_bottom_eV": 0.25, "tensile_surface_stress_averaged_over_directions_N_per_m": 1.4, "outer_atoms_move_out_from_slab_middle_A": {"O": -0.02, "Cu": -0.04}, "moment_within_spheres_of_topmost_atoms_μB": {"Cu": 0.49}, "their_moment_within_spheres_in_the_crystal_μB": {"Cu": 0.49}}, "structure": {"cell": {"a": 3.81, "c": 19.348}, "sites": [["Ca", "2a", 0, 0, 0], ["La", "4e", 0, 0, 0.1748], ["Cu", "4e", 0, 0, 0.4195], ["O", "4e", 0, 0, 0.2952], ["O", "8g", 0, 0.5, 0.0819]], "relaxed_in": "r²SCAN", "starting_structure": "a calculated one from the Open Quantum Materials Database", "slab": {"atoms": 110, "thickness_A": 18.7, "surface_cell": {"a": 7.62, "b": 10.04, "gamma": 100.9}}}, "ground_state": {"method": "r²SCAN", "program": "dft", "energy_above_hull_meV_per_atom": 9, "magnetic_order": "antiferromagnetic"}, "notes_on_the_results": {"notes": ["The surface stress isn't converged with thickness: a thinner slab gives 1.7 N/m.", "The remaining notes are on the crystal's structure and ground state.", "Without a U, the gap in r²SCAN of a compound with moments on an open d shell can be several times too narrow."]}, "run_times": {"this_property": ["The learned potential PET-OMat, first guess at the structure, which DFT may not use (22 atoms): 8 s on 4 vCPUs (Intel Xeon).", "The learned potential PET-OMat, screening and relaxations of candidate slabs, 4 runs: from 66 s (at most 96 atoms, 1 face) to 5.4 min (at most 96 atoms, 9 faces) on 16 vCPUs (AMD EPYC), summing to 10 min.", "r²SCAN relaxation in a fixed cell, 8 runs (spin-polarised, cell with vacuum): from 57 s (88 atoms, 6 k-points, 6 steps) to 20 min (132 atoms, 20 k-points, 7 steps) on 16 vCPUs, summing to 64 min.", "r²SCAN single point, 14 runs (spin-polarised): from 14 s (22 atoms, 108 k-points) to 11 min (88 atoms, 32 k-points, cell with vacuum) on 16 vCPUs, summing to 61 min.", "r²SCAN single point (132 atoms, 40 k-points, spin-polarised, cell with vacuum): 14 min on 32 vCPUs (Intel Xeon).", "HSE06 single point with band energies (22 atoms, 32 k-points, bands at 4 k-points, spin-polarised): 56 s on 16 vCPUs (AMD EPYC).", "r²SCAN single point with band energies (22 atoms, 32 k-points, bands at 1 k-point, spin-polarised): 27 s on 4 vCPUs (Intel Xeon).", "r²SCAN single point with band energies, 2 runs (spin-polarised): 8 s (22 atoms, 100 k-points, bands at 1 k-point) and 8.6 min (110 atoms, 12 k-points, bands at 17 k-points, cell with vacuum) on 16 vCPUs.", "HSE06 single point, with its SCF unconverged (88 atoms, 6 k-points, spin-polarised, cell with vacuum): 36 min on 32 vCPUs (Intel Xeon).", "HSE06 single point, out of memory (88 atoms, 6 k-points, spin-polarised, cell with vacuum): 53 s on 32 vCPUs (Intel Xeon).", "HSE06 single point, 2 runs (6 k-points, spin-polarised, cell with vacuum): 5.5 min (66 atoms) and 14 min (88 atoms) on 16 vCPUs (AMD EPYC).", "Together these used 71 vCPU-hours.", "These runs were for 4 cuts of its faces together."]}}